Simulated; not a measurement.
{"material": "amorphous Sb₁₅Te₆₅S₂₀", "nominal_atomic_percent": {"S": 20.0, "Sb": 15.0, "Te": 65.0}, "how_its_cells_were_made": "A learned potential (a NEP) cooled 6 melts of about 100 atoms (starting temperature 1200 K) at 0.7 K/ps, under 0.3 GPa, and another, PET-MAD, annealed them. VASP, in r²SCAN+rVV10 without spin, then relaxed each glass's atoms and volume at 0 K. The melts were cooled under a load, which was chosen to bring six trial glasses near their measured densities. So fast a quench leaves more disorder than a real glass has, and the composition may really crystallise or unmix.", "cell": "Number 5 of 6. One cell's values scatter about the glass's.", "atoms_in_the_cell": {"S": 20, "Sb": 14, "Te": 64}, "structure": {"method": "A learned potential's quench, last relaxed in r²SCAN+rVV10 by our DFT code.", "cubic_cell_side_angstrom": 14.736, "positions_angstrom": {"S": [[7.62, 8.88, 0.64], [12.42, 10.25, 11.95], [3.33, 1.9, 1.91], [6.3, 0.28, 8.7], [0.7, 14.21, 2.18], [8.07, 3.21, 8.29], [10.43, 4.63, 10.47], [10.47, 8.19, 6.73], [13.47, 6.35, 11.79], [2.66, 14.2, 14.06], [2.71, 10.78, 8.16], [13.38, 2.86, 10.26], [5.83, 11.11, 10.73], [10.64, 4.75, 5.53], [5.13, 11.0, 14.21], [0.34, 13.86, 6.24], [2.75, 1.8, 6.97], [13.05, 5.72, 8.06], [4.89, 3.93, 4.55], [7.56, 6.35, 5.16]], "Sb": [[5.54, 2.0, 3.05], [3.28, 14.18, 1.72], [12.26, 4.19, 12.15], [9.15, 5.2, 3.63], [7.86, 1.58, 10.16], [6.97, 9.92, 12.92], [11.73, 3.65, 8.64], [1.42, 1.19, 5.0], [6.01, 2.29, 7.26], [1.46, 3.59, 8.04], [4.56, 12.5, 12.34], [9.02, 6.23, 7.13], [12.22, 7.03, 5.42], [12.31, 7.33, 9.88]], "Te": [[1.86, 7.11, 9.4], [14.2, 5.19, 3.24], [6.45, 14.24, 1.04], [1.61, 10.97, 12.22], [11.16, 9.91, 13.96], [13.59, 0.28, 7.7], [6.23, 4.51, 1.54], [8.37, 1.72, 4.7], [6.93, 14.25, 12.69], [2.37, 10.59, 2.42], [2.49, 4.22, 4.02], [6.72, 3.9, 13.61], [0.79, 12.55, 14.38], [3.89, 9.01, 10.2], [12.19, 5.7, 0.98], [11.04, 13.33, 1.95], [8.52, 12.24, 7.88], [4.57, 14.64, 5.12], [11.11, 12.22, 10.81], [12.9, 11.14, 1.22], [12.96, 12.05, 8.51], [12.38, 0.21, 3.67], [6.74, 10.58, 6.44], [8.91, 12.3, 13.31], [8.57, 13.67, 4.98], [13.58, 9.74, 5.23], [9.78, 5.53, 13.97], [5.09, 7.36, 12.16], [2.22, 8.14, 14.03], [11.62, 11.42, 6.14], [9.02, 9.63, 4.23], [0.7, 7.76, 3.03], [0.84, 13.06, 10.47], [11.57, 3.08, 2.22], [10.21, 0.2, 9.48], [10.69, 7.67, 2.85], [14.37, 8.38, 0.56], [13.99, 2.75, 6.07], [10.83, 0.61, 6.1], [4.28, 3.52, 9.38], [3.98, 6.73, 1.08], [14.56, 8.96, 9.18], [4.29, 12.48, 8.11], [0.31, 12.16, 3.55], [2.82, 10.6, 5.24], [14.6, 1.64, 12.9], [8.53, 10.83, 1.77], [9.43, 1.75, 1.05], [7.1, 6.26, 10.46], [6.09, 12.85, 3.57], [10.32, 1.41, 13.15], [7.15, 8.47, 8.39], [4.49, 8.37, 5.21], [5.55, 8.55, 2.55], [5.17, 5.91, 8.31], [9.29, 10.16, 9.68], [12.59, 14.59, 13.42], [2.57, 4.02, 12.29], [3.13, 14.37, 9.91], [4.54, 2.26, 13.13], [0.32, 2.36, 0.79], [2.15, 5.8, 6.34], [9.42, 7.67, 12.27], [1.29, 4.81, 14.67]]}}, "density": {"method": "The volume that VASP's r²SCAN+rVV10 gave after the learned potential's quench.", "known_error": "It was about 4% under the measured density in 32 chalcogenide glasses and films.", "g_per_cm3": 5.46}, "thermal_conductivity": {"method": "Calculated by the harmonic theory of Allen and Feldman, in r²SCAN+rVV10 without spin, by our plane-wave PAW DFT code. That relaxed the cell's atoms again at its volume, to 0.003 eV/Å, and found its force constants by perturbation theory, at 300 eV and Γ. They were interpolated to 4×4×4 wavevectors. The long-ranged forces of the Born charges are left out in this cell, where the filled and empty levels at that k-point, which may be a defect's, lie within 0.5 eV, and the levels there are smeared by 0.05 eV. A mode's diffusivity sums its couplings to the others by the heat flux, and we gave that sum's delta function a Gaussian's standard deviation of 0.3 meV, which is four spacings of the lower half of the modes. The modes have Bose–Einstein statistics, and the structure is frozen at every temperature. Anharmonicity, the long free paths of sound waves, any electrons' heat and a film's interfaces are left out.", "known_error": "It usually reads low, and it failed its check on changes. For about 35 chalcogenide glasses and films at room temperature, it gave a median of about 0.75 of the measured value, and 0.6 to 1.15 for eight in ten. Most bulk selenides read about 0.7, as did Ge₂Sb₂Te₅, the best-measured film, while one laboratory's films and two Te-rich glasses mostly read high. It followed the changes among bulk Ge–Ga–Se glasses, but among like tellurides it did worse than assuming none. Other temperatures are unchecked, and many such glasses soften or crystallise below 600 K.", "at_300_k_w_per_m_k": 0.157, "along_x_y_and_z_at_300_k_w_per_m_k": [0.158, 0.156, 0.158], "by_temperature_w_per_m_k": {"100 K": 0.148, "150 K": 0.153, "200 K": 0.156, "250 K": 0.157, "300 K": 0.157, "400 K": 0.158, "500 K": 0.158, "600 K": 0.158}}, "run_times": ["r²SCAN+rVV10 relaxation, perturbation theory and Allen–Feldman sums in our DFT code (98 atoms): 1,110 s on 16 vCPUs (AMD EPYC)."]}